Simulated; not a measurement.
{"formula": "Ru2Si3", "space_group": "P-4c2", "property": "elastic stiffness", "method": {"name": "r²SCAN, from the stresses under small strains with the atoms relaxed, at 0 K", "program": "dft", "known_error": "In our tests of r²SCAN on semiconductors and insulators without moments, the bulk modulus was typically 6% from the measured one (167 crystals), and the shear modulus 4%, mostly too high (57)."}, "notes": ["The remaining notes are on the crystal's structure and ground state.", "A real form can lie above another if it is made at high pressure or temperature. DFT can also misrank two forms, as r²SCAN puts rutile above anatase, and hcp Co above bcc.", "In an intermetallic compound, boride, carbide or silicide of a transition metal, the gap in r²SCAN can be too wide as well as too narrow."], "caution": "Some of these results are doubtful; see the notes after them.", "structure": {"cell": {"a": 5.568, "c": 8.861}, "sites": [["Ru", "2a", 0, 0, 0.25], ["Ru", "2d", 0.5, 0.5, 0], ["Ru", "4i", 0, 0.5, 0.1275], ["Si", "4e", 0.3286, 0.3286, 0.25], ["Si", "8j", 0.1443, 0.2963, 0.907]], "relaxed_in": "r²SCAN", "starting_structure": "a calculated one from the Materials Project"}, "values": {"bulk_modulus_GPa": null, "shear_modulus_GPa": null, "young_modulus_GPa": null, "poisson_ratio": null, "elastically_stable": null, "elastic_constants_GPa": null, "density_g_per_cm3": 6.92}, "measured": ["Measured: density 6.96 g/cm³ (tetragonal, 300 K)."], "ground_state": {"method": "r²SCAN", "program": "dft", "energy_above_hull_meV_per_atom": 27, "magnetic_order": "none"}, "notes_on_the_results": {"notes": ["A strain of about 1% moves atoms by up to 0.82 Å, and that cell ends about 16 meV per atom below the relaxed crystal. So the crystal is unstable, or only a small barrier keeps it from a lower structure, and there are no reliable elastic constants. Atoms of the site Si2, counting that element's sites in the structure's order, move furthest, one of them roughly along [02−1], under the strain ε₂ = −1%, ε₅ = +1.5% (x along a and y in the plane of a and b).", "A linear fit to the stresses all the same gives, in GPa, C₁₁ = 396, C₁₂ = 150, C₁₃ = 103, C₃₃ = 351, C₄₄ = 64.6, C₆₆ = 120 (atoms relaxed under strains of about 1%, x along a and y in the plane of a and b). Hill's mean of those gives a bulk modulus of 205 GPa and a shear modulus of 96.9 GPa. These numbers may be far off, and don't count as results.", "That fit includes the lower structure's stress, so its numbers aren't this crystal's.", "The remaining notes are on the crystal's structure and ground state.", "The crystal lies 27 meV per atom above another structure of this formula, one from the Materials Project in space group Pbcn."]}, "run_times": {"this_property": ["r²SCAN relaxation in a fixed cell for the elastic constants, 4 runs (20 atoms, 192 k-points): from 36 s (4 steps) to 1.8 min (9 steps) on 16 vCPUs (AMD EPYC), summing to 4.4 min."]}}